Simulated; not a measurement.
{"series": "Ions by the loss of OH from Sn(OH)3X, in the gas", "what_changes": "the ligand X", "about": "These values are gathered from the members' own records, and the series may have further members that aren't given here. A pair of members is compared in the methods that have both. The methods disagree on it if two put it in opposite orders, each by more than any stated margin, and it's otherwise too close to tell if one is within that margin. Signs are counted likewise. A percentage is null where the mean size is within the margin. Agreement between methods doesn't show that they're right.", "quantities": [{"quantity": "the threshold at 0 K of dissociative attachment, with the electron on what is lost, in eV", "methods_and_checks": ["A threshold is the least energy that an electron has to bring for the parts at rest, with no barrier or resonance calculated, and a negative one means that the step gives out energy. Single points in PySCF, in a triple-zeta basis with diffuse functions (quadruple zeta for CCSD(T)), on ωB97X-D3(BJ) structures, with a shared spin–orbit shift and, unless the value is vertical, zero-point energy. A member may never have been made. Each ion has the lowest form that any start reached. Other isomers weren't searched for, and may lie lower. Thresholds of attachment aren't checked against measurements."], "members": [{"member": "e⁻ + SnH(OH)3 → SnH(OH)2 + OH⁻ (X = H)", "ωB97M-V": 2.19, "PBE0-D3(BJ)": 2.17, "r²SCAN-D4": 2.1, "B2GP-PLYP-D3(BJ)": 2.15, "CCSD(T)": 2.23}, {"member": "e⁻ + SnMe(OH)3 → SnMe(OH)2 + OH⁻ (X = Me)", "ωB97M-V": 2.21, "PBE0-D3(BJ)": 2.19, "r²SCAN-D4": 2.12, "B2GP-PLYP-D3(BJ)": 2.16, "CCSD(T)": 2.25}, {"member": "e⁻ + SnF(OH)3 → SnF(OH)2 + OH⁻ (X = F)", "ωB97M-V": 1.98, "PBE0-D3(BJ)": 1.96, "r²SCAN-D4": 1.89, "B2GP-PLYP-D3(BJ)": 1.95, "CCSD(T)": 2.06}, {"member": "e⁻ + SnCl(OH)3 → SnCl(OH)2 + OH⁻ (X = Cl)", "ωB97M-V": 1.98, "PBE0-D3(BJ)": 1.94, "r²SCAN-D4": 1.88, "B2GP-PLYP-D3(BJ)": 1.93, "CCSD(T)": 2.04}, {"member": "e⁻ + Sn(OH)4 → Sn(OH)3 + OH⁻ (X = OH, hydroxo)", "ωB97M-V": 2.04, "PBE0-D3(BJ)": 2.02, "r²SCAN-D4": 1.95, "B2GP-PLYP-D3(BJ)": 2.0, "CCSD(T)": 2.11}], "agreement": {"margin": 0.05, "all methods": {"on_each_member's_sign": {"agree": 5, "disagree": 0}, "on_each_pair's_order": {"agree": 7, "disagree": 0, "too_close_to_tell": 3}}, "PBE0-D3(BJ) against ωB97M-V": {"on_each_member's_sign": {"agree": 5, "disagree": 0}, "on_each_pair's_order": {"agree": 8, "disagree": 0, "too_close_to_tell": 2}, "mean_difference": -0.024, "mean_absolute_difference_as_percent_of_the_mean_size": 1.2, "mean_absolute_difference_in_changes_between_members_as_percent_of_their_mean_size": 6.0}, "r²SCAN-D4 against ωB97M-V": {"on_each_member's_sign": {"agree": 5, "disagree": 0}, "on_each_pair's_order": {"agree": 8, "disagree": 0, "too_close_to_tell": 2}, "mean_difference": -0.092, "mean_absolute_difference_as_percent_of_the_mean_size": 4.4, "mean_absolute_difference_in_changes_between_members_as_percent_of_their_mean_size": 3.0}, "B2GP-PLYP-D3(BJ) against ωB97M-V": {"on_each_member's_sign": {"agree": 5, "disagree": 0}, "on_each_pair's_order": {"agree": 7, "disagree": 0, "too_close_to_tell": 3}, "mean_difference": -0.042, "mean_absolute_difference_as_percent_of_the_mean_size": 2.0, "mean_absolute_difference_in_changes_between_members_as_percent_of_their_mean_size": 7.5}, "CCSD(T) against ωB97M-V": {"on_each_member's_sign": {"agree": 5, "disagree": 0}, "on_each_pair's_order": {"agree": 7, "disagree": 0, "too_close_to_tell": 3}, "mean_difference": 0.058, "mean_absolute_difference_as_percent_of_the_mean_size": 2.8, "mean_absolute_difference_in_changes_between_members_as_percent_of_their_mean_size": 16.4}}}, {"quantity": "the threshold at 0 K of dissociative ionisation, in eV", "methods_and_checks": ["A threshold is the least energy that an electron has to bring for the parts at rest, with no barrier or resonance calculated, and a negative one means that the step gives out energy. Single points in PySCF, in a triple-zeta basis with diffuse functions (quadruple zeta for CCSD(T)), on ωB97X-D3(BJ) structures, with a shared spin–orbit shift and, unless the value is vertical, zero-point energy. A member may never have been made. Each ion has the lowest form that any start reached. Other isomers weren't searched for, and may lie lower. The check that follows covers only the members that are marked as within it. On 16 measured thresholds of dissociative ionisation (of halomethanes, three hydrides and three carbonyls), ωB97M-V is off by a mean of 0.25 eV (2.1%), which passes the limit of 3% that was set beforehand, as do its trends."], "members": [{"member": "e⁻ + SnH(OH)3 → SnH(OH)2⁺ + OH + 2 e⁻ (X = H)", "ωB97M-V": 11.54, "PBE0-D3(BJ)": 11.42, "r²SCAN-D4": 11.47, "B2GP-PLYP-D3(BJ)": 11.52, "CCSD(T)": 11.64}, {"member": "e⁻ + SnMe(OH)3 → SnMe(OH)2⁺ + OH + 2 e⁻ (X = Me)", "ωB97M-V": 11.13, "PBE0-D3(BJ)": 10.98, "r²SCAN-D4": 11.03, "B2GP-PLYP-D3(BJ)": 11.09, "CCSD(T)": 11.24}, {"member": "e⁻ + SnF(OH)3 → SnF(OH)2⁺ + OH + 2 e⁻ (X = F)", "ωB97M-V": 12.38, "PBE0-D3(BJ)": 12.24, "r²SCAN-D4": 12.28, "B2GP-PLYP-D3(BJ)": 12.37, "CCSD(T)": 12.49}, {"member": "e⁻ + SnCl(OH)3 → SnCl(OH)2⁺ + OH + 2 e⁻ (X = Cl)", "ωB97M-V": 11.97, "PBE0-D3(BJ)": 11.83, "r²SCAN-D4": 11.89, "B2GP-PLYP-D3(BJ)": 11.94, "CCSD(T)": 12.07}, {"member": "e⁻ + Sn(OH)4 → Sn(OH)3⁺ + OH + 2 e⁻ (X = OH, hydroxo)", "ωB97M-V": 11.81, "PBE0-D3(BJ)": 11.66, "r²SCAN-D4": 11.71, "B2GP-PLYP-D3(BJ)": 11.78, "CCSD(T)": 11.91}], "agreement": {"margin": 0.05, "all methods": {"on_each_member's_sign": {"agree": 5, "disagree": 0}, "on_each_pair's_order": {"agree": 10, "disagree": 0}}, "PBE0-D3(BJ) against ωB97M-V": {"on_each_member's_sign": {"agree": 5, "disagree": 0}, "on_each_pair's_order": {"agree": 10, "disagree": 0}, "mean_difference": -0.14, "mean_absolute_difference_as_percent_of_the_mean_size": 1.2, "mean_absolute_difference_in_changes_between_members_as_percent_of_their_mean_size": 2.4}, "r²SCAN-D4 against ωB97M-V": {"on_each_member's_sign": {"agree": 5, "disagree": 0}, "on_each_pair's_order": {"agree": 10, "disagree": 0}, "mean_difference": -0.09, "mean_absolute_difference_as_percent_of_the_mean_size": 0.8, "mean_absolute_difference_in_changes_between_members_as_percent_of_their_mean_size": 2.7}, "B2GP-PLYP-D3(BJ) against ωB97M-V": {"on_each_member's_sign": {"agree": 5, "disagree": 0}, "on_each_pair's_order": {"agree": 10, "disagree": 0}, "mean_difference": -0.026, "mean_absolute_difference_as_percent_of_the_mean_size": 0.2, "mean_absolute_difference_in_changes_between_members_as_percent_of_their_mean_size": 2.4}, "CCSD(T) against ωB97M-V": {"on_each_member's_sign": {"agree": 5, "disagree": 0}, "on_each_pair's_order": {"agree": 10, "disagree": 0}, "mean_difference": 0.104, "mean_absolute_difference_as_percent_of_the_mean_size": 0.9, "mean_absolute_difference_in_changes_between_members_as_percent_of_their_mean_size": 1.0}}}, {"quantity": "the threshold at 0 K of dissociative attachment, with the electron on what remains, in eV", "methods_and_checks": ["A threshold is the least energy that an electron has to bring for the parts at rest, with no barrier or resonance calculated, and a negative one means that the step gives out energy. Single points in PySCF, in a triple-zeta basis with diffuse functions (quadruple zeta for CCSD(T)), on ωB97X-D3(BJ) structures, with a shared spin–orbit shift and, unless the value is vertical, zero-point energy. A member may never have been made. Each ion has the lowest form that any start reached. Other isomers weren't searched for, and may lie lower. Thresholds of attachment aren't checked against measurements."], "members": [{"member": "e⁻ + SnH(OH)3 → SnH(OH)2⁻ + OH (X = H)", "ωB97M-V": 1.51, "PBE0-D3(BJ)": 1.47, "r²SCAN-D4": 1.46, "B2GP-PLYP-D3(BJ)": 1.51, "CCSD(T)": 1.58}, {"member": "e⁻ + SnMe(OH)3 → SnMe(OH)2⁻ + OH (X = Me)", "ωB97M-V": 1.63, "PBE0-D3(BJ)": 1.61, "r²SCAN-D4": 1.58, "B2GP-PLYP-D3(BJ)": 1.61, "CCSD(T)": 1.68}, {"member": "e⁻ + SnF(OH)3 → SnF(OH)2⁻ + OH (X = F)", "ωB97M-V": 0.34, "PBE0-D3(BJ)": 0.34, "r²SCAN-D4": 0.34, "B2GP-PLYP-D3(BJ)": 0.32, "CCSD(T)": 0.45}, {"member": "e⁻ + SnCl(OH)3 → SnCl(OH)2⁻ + OH (X = Cl)", "ωB97M-V": 0.22, "PBE0-D3(BJ)": 0.21, "r²SCAN-D4": 0.21, "B2GP-PLYP-D3(BJ)": 0.19, "CCSD(T)": 0.32}, {"member": "e⁻ + Sn(OH)4 → Sn(OH)3⁻ + OH (X = OH, hydroxo)", "ωB97M-V": 0.74, "PBE0-D3(BJ)": 0.73, "r²SCAN-D4": 0.72, "B2GP-PLYP-D3(BJ)": 0.72, "CCSD(T)": 0.84}], "agreement": {"margin": 0.05, "all methods": {"on_each_member's_sign": {"agree": 5, "disagree": 0}, "on_each_pair's_order": {"agree": 10, "disagree": 0}}, "PBE0-D3(BJ) against ωB97M-V": {"on_each_member's_sign": {"agree": 5, "disagree": 0}, "on_each_pair's_order": {"agree": 10, "disagree": 0}, "mean_difference": -0.016, "mean_absolute_difference_as_percent_of_the_mean_size": 1.8, "mean_absolute_difference_in_changes_between_members_as_percent_of_their_mean_size": 2.3}, "r²SCAN-D4 against ωB97M-V": {"on_each_member's_sign": {"agree": 5, "disagree": 0}, "on_each_pair's_order": {"agree": 10, "disagree": 0}, "mean_difference": -0.026, "mean_absolute_difference_as_percent_of_the_mean_size": 2.9, "mean_absolute_difference_in_changes_between_members_as_percent_of_their_mean_size": 3.5}, "B2GP-PLYP-D3(BJ) against ωB97M-V": {"on_each_member's_sign": {"agree": 5, "disagree": 0}, "on_each_pair's_order": {"agree": 10, "disagree": 0}, "mean_difference": -0.018, "mean_absolute_difference_as_percent_of_the_mean_size": 2.0, "mean_absolute_difference_in_changes_between_members_as_percent_of_their_mean_size": 1.5}, "CCSD(T) against ωB97M-V": {"on_each_member's_sign": {"agree": 5, "disagree": 0}, "on_each_pair's_order": {"agree": 10, "disagree": 0}, "mean_difference": 0.086, "mean_absolute_difference_as_percent_of_the_mean_size": 9.7, "mean_absolute_difference_in_changes_between_members_as_percent_of_their_mean_size": 3.8}}}]}